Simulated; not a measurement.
{"material": "amorphous In₃₉Ga₃₀Zn₁₉Sn₁₂ oxide", "nominal_atomic_percent": {"Ga": 12.17, "In": 15.82, "O": 59.43, "Sn": 4.87, "Zn": 7.71}, "how_its_cells_were_made": "The learned potential PET-MAD-S 1.6 cooled 6 melts of about 100 atoms (starting temperature 3100 to 3600 K) at 69 to 80 K/ps, with its pressure corrected to DFT's, to 45% of their starting temperature, and then to 300 K in a few ps. VASP, in r²SCAN+rVV10 without spin, then relaxed each glass's atoms and volume at 0 K. Springs kept the hot anions from pairing. So fast a quench leaves more disorder than a real glass has, and the composition may really crystallise or unmix.", "cell": "Number 4 of 6. One cell's values scatter about the glass's.", "atoms_in_the_cell": {"Ga": 13, "In": 15, "O": 60, "Sn": 5, "Zn": 8}, "structure": {"method": "A learned potential's quench, last relaxed in r²SCAN+rVV10 by our DFT code.", "cubic_cell_side_angstrom": 10.897, "positions_angstrom": {"Ga": [[8.56, 3.11, 10.02], [3.66, 5.3, 1.44], [9.82, 3.62, 4.9], [8.4, 9.85, 8.44], [5.66, 9.93, 3.77], [6.17, 1.38, 9.09], [1.57, 8.01, 0.98], [4.76, 6.22, 7.22], [10.05, 3.14, 1.66], [9.51, 8.53, 10.68], [0.39, 3.46, 8.62], [9.61, 5.99, 1.12], [1.81, 5.52, 6.51]], "In": [[5.07, 4.06, 9.84], [1.97, 2.48, 5.7], [4.91, 4.31, 4.16], [5.33, 9.49, 7.39], [2.79, 0.93, 8.97], [7.81, 6.45, 4.39], [2.59, 10.08, 5.71], [8.28, 9.53, 5.45], [2.83, 8.26, 8.51], [7.89, 1.28, 3.55], [6.93, 7.12, 9.52], [10.53, 8.93, 3.02], [7.41, 4.31, 7.2], [4.42, 7.39, 4.29], [9.95, 6.48, 8.42]], "O": [[7.63, 9.04, 10.14], [0.81, 9.68, 4.67], [1.13, 10.47, 9.7], [4.41, 0.02, 4.93], [10.87, 4.82, 1.88], [9.92, 8.67, 8.85], [9.6, 10.22, 0.61], [1.87, 7.55, 10.16], [7.3, 8.97, 7.26], [10.27, 2.05, 5.78], [6.5, 8.33, 4.33], [6.57, 10.86, 2.33], [0.72, 4.05, 4.59], [6.94, 4.64, 3.6], [9.42, 1.97, 0.24], [8.77, 4.93, 5.6], [0.56, 7.16, 3.77], [6.92, 0.12, 4.99], [2.95, 6.19, 7.83], [1.44, 8.86, 7.09], [5.53, 0.69, 7.46], [0.58, 1.87, 1.67], [0.25, 5.09, 9.47], [1.09, 2.15, 9.68], [5.15, 7.57, 8.46], [2.37, 6.59, 1.86], [4.95, 5.93, 2.6], [3.32, 4.74, 10.68], [4.09, 2.99, 5.56], [1.33, 9.67, 1.73], [5.5, 5.99, 5.51], [7.96, 6.14, 7.99], [9.54, 10.52, 6.94], [10.56, 7.71, 1.19], [2.94, 4.09, 2.75], [8.54, 4.27, 0.69], [6.04, 5.81, 10.84], [1.86, 1.16, 4.07], [5.51, 3.54, 1.13], [5.43, 4.68, 7.88], [9.19, 2.84, 3.27], [8.99, 6.72, 10.4], [4.41, 2.09, 9.5], [4.11, 9.07, 3.08], [7.99, 0.71, 8.8], [3.85, 10.0, 8.82], [3.98, 8.45, 6.14], [0.22, 6.36, 6.74], [9.44, 3.24, 8.35], [9.28, 7.93, 4.75], [8.19, 6.53, 2.21], [9.35, 10.62, 3.69], [1.6, 3.81, 7.25], [2.78, 5.85, 4.91], [7.28, 2.51, 6.15], [3.51, 1.03, 1.67], [6.94, 3.15, 9.22], [6.37, 0.96, 0.01], [5.83, 2.2, 3.56], [2.08, 0.81, 6.98]], "Sn": [[5.53, 1.56, 5.65], [1.41, 5.47, 3.33], [5.37, 1.59, 1.61], [6.8, 5.11, 1.66], [0.17, 0.72, 0.09]], "Zn": [[2.25, 2.3, 2.49], [2.04, 5.67, 9.7], [7.64, 10.56, 0.55], [8.88, 1.55, 7.15], [10.89, 0.59, 4.61], [0.3, 7.91, 5.6], [2.77, 10.45, 2.75], [0.28, 10.09, 7.94]]}}, "density": {"method": "The volume that VASP's r²SCAN+rVV10 gave after the learned potential's quench.", "known_error": "It was 4% from the measured density (root mean square) in 45 oxide glasses and dense films.", "g_per_cm3": 6.04}, "thermal_conductivity": {"method": "Calculated by the harmonic theory of Allen and Feldman, in r²SCAN+rVV10 without spin, by our plane-wave PAW DFT code. That relaxed the cell's atoms again at its volume, to 0.003 eV/Å, and found its force constants by perturbation theory, at 500 eV and Γ. They were interpolated to 4×4×4 wavevectors, with the long-ranged forces of the Born charges. A mode's diffusivity sums its couplings to the others by the heat flux, and we gave that sum's delta function a Gaussian's standard deviation of 1 meV, which is four spacings of the lower half of the modes. The modes have Bose–Einstein statistics, and the structure is frozen at every temperature. Anharmonicity, the long free paths of sound waves, any electrons' heat and a film's interfaces are left out.", "known_error": "It usually reads low, and it failed its check on films. For about 55 bulk oxide glasses at room temperature, it gave a median 0.8 of the measured value, and 0.65 to 1.1 for eight in ten. About a quarter of those were measured as diffusivities, which we multiplied by our own heat capacities. For 19 oxide and nitride films the median was 0.8 too, but that range was 0.5 to 1.6, and it predicted the changes between one laboratory's films no better than assuming none. In–Zn and In–Ga–Zn oxides read 0.45 to 0.75, and no oxide of Hf or Zr could be checked. Other temperatures are nearly unchecked, and the cold values can be much lower still, as Si₃N₄'s was at 100 K.", "at_300_k_w_per_m_k": 0.746, "along_x_y_and_z_at_300_k_w_per_m_k": [0.724, 0.825, 0.69], "by_temperature_w_per_m_k": {"100 K": 0.425, "150 K": 0.554, "200 K": 0.642, "250 K": 0.704, "300 K": 0.746, "400 K": 0.799, "500 K": 0.827, "600 K": 0.844}}, "dielectric_response": {"method": "Perturbation theory in r²SCAN+rVV10 by our DFT code, on a shifted 2×2×2 mesh, with the ions' part from the harmonic modes at Γ. One soft mode can dominate that part in a cell.", "known_error": "These weren't themselves checked against measurements. In 356 oxide cells both constants were a median 2% above those of a method in VASP, whose static constant erred by about 25% against measured oxides. That one was 1.6 to 1.8 times too high for five of nine films with much La or Zr, and only 0.4 to 0.6 of the four highest measured constants, those of Nb₂O₅, SrTa₂O₆, LaLuO₃ and a bismuth borate.", "electronic_dielectric_constant": 4.09, "static_dielectric_constant": 13.6, "mean_born_charges_e": {"Ga": 2.92, "In": 3.25, "O": -2.06, "Sn": 3.93, "Zn": 2.15}}, "run_times": ["r²SCAN+rVV10 relaxation, perturbation theory with a field and Allen–Feldman sums in our DFT code (101 atoms): 684 s on 16 vCPUs (AMD EPYC)."]}